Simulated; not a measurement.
{"formula": "CsCdRuBr6", "space_group": "C2", "property": "Mössbauer parameters", "of": {"nucleus": "99Ru"}, "method": {"name": "r²SCAN+rVV10", "program": "dft", "known_error": "In our tests its isomer shifts missed 11 measured ones by 0.06 mm/s on average, of a range of 1.9."}, "notes": ["The parameters are for atoms at rest. Velocities are for the γ ray of 89.4 keV. The coupling is eQVzz, for the excited level's tabulated quadrupole moment Q of +231 mb (Stone, IAEA, INDC(NDS)-0833, 2021).", "The hyperfine field rests on the calculated magnetic order, leaves out its orbital and dipolar parts, which can be as large, and isn't given as a value. In our tests on two oxides, with parallel spins, it was 0.9 and 2.9 times the measured one.", "The isomer shift is against Ru metal, from the density at the nucleus by a straight line that is fitted to the measured shifts of 11 sites. Four of those are complex ions, which we calculated in salts of our own choice. We haven't compared this nucleus's calculated couplings with measured ones.", "The gradients are those of the magnetic state, whose order, uneven filling of the orbitals or slight distortion can give a site a gradient or an asymmetry that the structure's symmetry forbids.", "The gradient at Ru depends on how its open d shell is filled, which spin–orbit coupling, left out here, can change. In our tests on four salts of Fe with nearly degenerate d orbitals, the splittings were mostly 1.6 to 3 times too large.", "The remaining notes are on the crystal's structure and ground state.", "Without a U, the gap in r²SCAN+rVV10 of a compound with moments on an open d shell can be several times too narrow.", "r²SCAN+rVV10 can choose the wrong magnetic order, or give one to a crystal that really has none."], "caution": "The crystal's structure or ground state is in some doubt; see the notes after the results.", "values": {"sites": {"Ru": {"isomer_shift_mm_per_s": -0.69, "quadrupole_coupling_mm_per_s": 1.28, "Vzz_1e21_V_per_m2": 16.6, "asymmetry": 0.38, "Vzz_axis": "at 49° to its shortest bond (to Br)", "contact_hyperfine_field_T": null}}}, "structure": {"cell": {"a": 17.412, "b": 11.737, "c": 6.879, "beta": 112.81}, "sites": [["Cs", "2a", 0, 0, 0], ["Cs", "2b", 0, 0.4771, 0.5], ["Cd", "4c", 0.2469, 0.8202, 0.7284], ["Ru", "4c", 0.2488, 0.1556, 0.7635], ["Br", "4c", 0.154, 0.292, 0.8465], ["Br", "4c", 0.1557, 0.1673, 0.38], ["Br", "4c", 0.1574, 0.6612, 0.8495], ["Br", "4c", 0.1581, 0.5074, 0.2941], ["Br", "4c", 0.1591, 0.9971, 0.8036], ["Br", "4c", 0.1617, 0.8084, 0.2992]], "relaxed_in": "r²SCAN+rVV10", "starting_structure": "a calculated one from the Alexandria database"}, "ground_state": {"method": "r²SCAN+rVV10", "program": "dft", "energy_above_hull_meV_per_atom": 70, "magnetic_order": "ferromagnetic", "kind_of_order_is_decided_in_this_method": false}, "notes_on_the_results": {"notes": ["At Ru the calculation gives a contact hyperfine field of −18.5 T, counted as positive along the crystal's net spin moment.", "By Löwdin's projections, Ru's d orbitals hold 6.91 electrons, and dxy + dx²−y² − (dxz + dyz)/2 − dz² is +0.52, with z along the axis of Vzz. These counts move charge from anions to cations, so they compare only between sites with like neighbours, and to about 0.03 electron. A positive imbalance makes Vzz more positive, but uneven p orbitals, which aren't counted, often outweigh it.", "The remaining notes are on the crystal's structure and ground state.", "The crystal's relaxation began in space group P312 with 9 atoms in the primitive cell, and didn't keep that symmetry.", "The ground state leaves out spin–orbit coupling, which is strong on Ru, and can change or remove the moments, and with them the order and any gap."]}, "run_times": {"this_property": ["r²SCAN+rVV10 single point with electric field gradients (36 atoms, 48 k-points, spin-polarised): 8.9 min on 16 vCPUs (Intel Xeon).", "r²SCAN+rVV10 single point (36 atoms, 48 k-points, spin-polarised): 12 min on 16 vCPUs (Intel Xeon).", "Together these used 5.4 vCPU-hours."]}}